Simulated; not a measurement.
{"title": "A matched pair for the selective deposition of Ru: Ru(tmm)(CO)₃, with BuSH as the inhibitor, on Ru(0001) and on aminated cristobalite", "precursor": "Ru(tmm)(CO)₃ [tricarbonyl(trimethylenemethane)ruthenium]", "inhibitor": "BuSH [butanethiol]", "co-reactant": "H₂ [hydrogen]", "series": ["Selective deposition: Ru(tmm)(CO)₃ [tricarbonyl(trimethylenemethane)ruthenium], after BuSH [butanethiol], on two surfaces. The first is bare Ru(0001), and the second is each member in turn"], "method": "Plane-wave PAW DFT, on periodic slabs. Learned potentials quenched any glass and proposed the poses and paths, and r²SCAN+rVV10 refined the lowest, so it gives the structures, bond lengths and charges. The other functionals' energies are single points on those structures, with hybrids only where the slab has a gap. A lower pose or path may exist, and only a few sorts of first reaction were searched. On a layer those were up to three sorts at what is left of the surface, and one attack on the inhibitor.", "known_errors": "Such calculations failed our test of whether they predict a measured selectivity. A kinetic rule, which we fixed beforehand, turned their energies into a call of growth on one surface, on the other, or with no selectivity. It was right for 22 of 50 published cases (44%), where always saying “no selectivity” is right for 25. Of the 25 selective cases it got 6 and had 3 backwards, and it called 9 of the other 25 selective. Where all the functionals agreed it was right for 19 of 38. On 24 further cases it got 11, as does that same guess. This tests the slabs, the energies and that rule together, and says nothing of any one energy's accuracy. The simpler comparisons of rates that are given here weren't tested themselves, and neither they nor the methods' agreement should be read as a forecast of whether or where a film grows. Each surface is one small, ideal patch, which is taken to stay as it is. A rate is that of the most reactive site that was found, however scarce, so a face with few such sites can seem as reactive as one with many. Steps, grain boundaries, dirt, later reactions, the precursor's decomposition in the gas and the growth of nuclei are left out, so a ratio of first steps' rates isn't a film's selectivity. This method's transition states missed our check against measurements: r²SCAN+rVV10 put 18 of 19, mostly of small molecules on silicon and metals, lower against the gas than experiments do, and was off by 0.38 eV on average (76% of their mean size, or 3.7 decades in a rate at 250 °C), and rev-vdW-DF2 by 0.30 eV (59%). A second check judged r²SCAN+rVV10's mean errors by pass marks that we fixed beforehand. Its measurements are mostly of small molecules, and its desorptions mostly of weakly bound ones, near 200 K. The 55 free-energy barriers to desorption from metals were 22% off, mostly too high, which passes, but is no better than guessing one value for all (rev-vdW-DF2 was 30% off, mostly too low, and misses). Without Au and Ag r²SCAN+rVV10's error is 32%, which would miss. The 31 on bare oxides and graphite were 18% off, which passes (rev-vdW-DF2 was 29% off, and misses). The 20 prefactors of desorption were 1.5 decades off, mostly too high, which only just passes, but is no better than guessing one value for all. The 16 free-energy barriers to a first reaction on metals were 26% off, mostly too low, which misses (rev-vdW-DF2 was 26% off, mostly too low, and misses). The 14 free-energy barriers to a layer's decomposition on metals were 51% off, mostly too high, which misses, and is no better than guessing one value for all (rev-vdW-DF2 was 50% off, and misses). The worst was four times too high, in a perfect layer that left its fragments no free site, and 3 more layers gave no value. The 10 chances that a precursor reacts at a collision were 4.2 decades off, too high in 8, which misses, and is no better than guessing one value for all (rev-vdW-DF2 was 4.0 decades off, too high in 8, and misses). About half of those references are our estimates from the dose that saturates a face, whereas the calculation is for its best site. The 12 chances that H₂ or CH₄ reacts at a collision with a metal were 1.6 decades off, too high in 12, which passes (rev-vdW-DF2 was 1.0 decades off, too high in 10, and passes). The 43 full layers' densities were 27% off, which misses. On metals the outcome was right for 42 of 43 molecules that react on heating, and 18 of 27 that leave whole, which misses. Another 5 of its slowest cases hadn't ended. No rate was checked for a precursor of Mo, Ru or Hf, on a native oxide, or for any precursor on a layer. The aminated cristobalite slab isn't in its lowest form. The values here count from the slab as it was prepared, unless they say otherwise. We didn't test whether a state has taken a lower form.", "definitions": "Energies are electronic ones, in eV, with no zero-point term. A binding energy, a top and a reaction energy count from the surface and the molecule apart, and are negative where they lie lower. A reaction's top is its highest saddle, or what stands in for one, and its products may lie higher still. Its barrier is that top above the whole molecule's bound state, as it's given. No barrier was searched between that state and the gas or a path's start, so the desorption barrier is taken as the binding's size. A reaction's values are those of the site where its path was followed, and its product may lie lower at another. A table of the fastest reaction's rates takes each method's own fastest at each temperature. But on a layer each reaction's way in from the gas was followed too, and gives the top where it's the harder step. A layer's loss counts from the intact layer, with any co-reactant apart. It's that of one of the better-held molecules, so a weaker one may go sooner, and the last ones later. A method that has no value for it is given r²SCAN+rVV10's in the fates. Those and the uptakes are a freshly dosed layer's, before any co-reactant. A star marks what is bound to the surface, and ·H a molecule or ligand that has taken up a hydrogen.", "rates": {"about": "Rates are by transition-state theory, from each named method's energies on r²SCAN+rVV10's structures, with a value for each temperature. The spread is the range of the methods' logarithms. rev-vdW-DF2 and optB88-vdW are close kin, so their agreement shows little. Gases are ideal, with their translation, rigid rotation, symmetry number and spin. Calculated vibrations are r²SCAN+rVV10's harmonic ones, of the whole molecule and of the surface's light atoms that it engages. A small imaginary one counts as real, and any under 50 cm⁻¹ is raised to that. Estimated vibrations come from a rule of ours, which turns a gas's rigid motions into soft vibrations and is fitted to calculated ones, so their prefactors are only typical ones. On 919 calculated states, most of them outside that fit, it misses the free energy's thermal part by 12% on average (about 13-fold in a rate at 280 °C), and by far more with bulky ligands, so it's shifted to match a like calculated state where there is one. For a bulky precursor that is bonded or reacting on an insulator's layer, that shift instead comes from fits of ours to how tightly its structure is held, made on about 4,000 calculated states. With each face left out in turn, they miss those states' thermal part by 5% on average (about threefold in a rate at 250 °C). They're less sure in the most crowded states, and at a top that is no saddle. On a conductor's layer the same fits are used, and are less sure, since they were made on insulators. They're corrected there by half of their mean miss on the clean face, for that precursor or else for others. Every site is taken to cover 0.2 nm², to match the calculated one, to ignore its neighbours and to trap each molecule that strikes it while it's empty. Desorption follows from that by detailed balance. “At once” marks a constant over kT/h, about 10¹³ s⁻¹, where this theory fails and no spread is given. A reaction's rate is how fast an unreacted site is converted for good, if that were its only reaction. A product can fall back until its by-product leaves, or until a further step uses it up, which is assumed to take a second. Only the time that a site spends unreacted is counted, so a rate can exceed that step's. A layer's group that leaves as a molecule counts as lost only once it's in the gas. An H atom that splits off an arriving molecule on a metal is assumed not to return. The rate includes the wait for a molecule, so it can't exceed the collisions, and methods that all reach that limit may still differ on the barrier. Tunnelling, other conformers and a weakly bound molecule's free gliding are left out, so the spread isn't the whole error. These are single steps on an ideal face, and not rates of growth.", "celsius": [150, 250, 350], "pressures_Pa": {"precursor": 10, "inhibitor": 100, "co-reactant": 100}}, "surfaces": {"Ru(0001)": {"is": "bare Ru(0001)", "work_function_eV": {"r²SCAN+rVV10": 5.15}}, "aminated cristobalite": {"is": "α-cristobalite SiO₂(101) with 4.9 NH₂ per nm²", "note": "Its top sheet keeps the crystal's tilts. In r²SCAN+rVV10 another pattern of tilts is lower, by 9 meV for each NH₂.", "slab's_band_edges_from_the_vacuum_eV": {"r²SCAN+rVV10": {"highest_filled": -5.94, "lowest_empty": -0.5}, "HSE06-D3(BJ)": {"lowest_empty": -0.61}}}}, "precursor_on_the_clean_surfaces": {"Ru(0001)": {"doubts": ["Some of these results are doubtful; see the notes after them."], "whole_molecule": {"held_by": "10 bonds between its C and the face's Ru, 3 bonds between its Ru and the face's Ru and 1 bond between its O and the face's Ru", "shortest_distances_Å": {"its C to the face's Ru": 2.0, "its Ru to the face's Ru": 2.66, "its O to the face's Ru": 2.19}, "its_most_stretched_bond": "Ru–C, by 61%", "bader_charge_of_the_bound_molecule_e": -1.39, "binding_energy_eV": {"r²SCAN+rVV10": -4.17, "rev-vdW-DF2": -3.54, "optB88-vdW": -3.2, "spread": "0.97 eV (23%)"}, "vibrations": "calculated", "desorption": {"log10_prefactor_per_second_at_250_C": 18.9, "log10_rate_constant_per_second": {"r²SCAN+rVV10": [-32.3, -22.5, -15.8], "rev-vdW-DF2": [-24.7, -16.3, -10.7], "optB88-vdW": [-20.7, -13.1, -8.0], "spread": [11.6, 9.4, 7.8]}}}, "fastest_reaction_by_r²SCAN+rVV10_at_250_C": {"equation": "Ru(tmm)(CO)₃ → C₇H₅O₃Ru* + H*, by C–H scission", "doubts": ["Its top is the highest structure on the lowest way through all that DFT's search calculated, and may be no true saddle.", "Some of these results are doubtful; see the notes after them."], "sort": "scission of one of its C–H bonds", "lengths_at_its_top_Å": {"C–H, parting": 1.57}, "bader_charge_of_the_gas's_atoms_at_its_end_e": -1.74, "reaction_energy_eV": {"r²SCAN+rVV10": -4.55, "rev-vdW-DF2": -3.88, "optB88-vdW": -3.49, "spread": "1.06 eV (23%)"}, "vibrations": "calculated", "log10_prefactor_per_second_at_250_C": 13.1, "notes_on_the_results": {"doubts": ["An approximate top stands in for its transition state, so its rate is rough."]}}, "other_reactions": [{"equation": "Ru(tmm)(CO)₃ → Ru(tmm)(CO)₂* + CO*", "doubts": ["Some of these results are doubtful; see the notes after them."], "r²SCAN+rVV10": {"reaction_energy_eV": -4.26}, "notes_on_the_results": {"doubts": ["At 250 °C its product mostly falls back.", "Its top has no imaginary vibration among the atoms that were moved, so it's very flat, or needs more of the face to move.", "Its reaction energy is that of a lower form of the product, to which no way was calculated."]}}], "notes_on_the_results": {"doubts": ["The bound molecule has a bond far longer than in the gas (Ru–C, by 61%), so it's only loosely called whole. Its binding, and the barriers that count from it, are those of a molecule that has already opened or partly come apart."]}}, "aminated cristobalite": {"cell": "1.63 nm², 120 atoms before the gas, 1×1 k-points and 540 eV", "whole_molecule": {"held_by": "no bond or hydrogen bond, going by distances", "shortest_distances_Å": {"its H to the face's O": 2.38}, "bader_charge_of_the_bound_molecule_e": -0.01, "binding_energy_eV": {"r²SCAN+rVV10": -0.57, "rev-vdW-DF2": -0.47, "optB88-vdW": -0.69, "HSE06-D3(BJ)": -0.61, "ωB97M-V": -0.6, "spread": "0.22 eV (39%)"}, "vibrations": "calculated", "desorption": {"log10_prefactor_per_second_at_250_C": 16.9, "log10_rate_constant_per_second": {"r²SCAN+rVV10": [11.4, 12.5, "at once"], "rev-vdW-DF2": [12.7, "at once", "at once"], "optB88-vdW": [10.1, 11.4, 12.3], "HSE06-D3(BJ)": [11.0, 12.1, 12.9], "ωB97M-V": [11.1, 12.3, 13.0], "spread": [2.6, null, null]}}}, "fastest_reaction_by_r²SCAN+rVV10_at_250_C": {"equation": "Ru(tmm)(CO)₃ → Ru(tmm)(CO)₂* + CO", "sort": "loss of its CO to the gas", "lengths_at_its_top_Å": {"Ru–C, parting": 2.6, "Ru–N, forming": 2.81}, "reaction_energy_with_the_by_product_in_the_gas_eV": {"r²SCAN+rVV10": 0.48, "rev-vdW-DF2": 0.53, "optB88-vdW": 0.31, "ωB97M-V": 0.22}, "desorption_barrier_of_the_by_product_eV": {"r²SCAN+rVV10": 0.16, "rev-vdW-DF2": 0.07, "optB88-vdW": 0.17, "HSE06-D3(BJ)": 0.11, "ωB97M-V": 0.17, "spread": "0.10 eV (62%)"}, "vibrations": "calculated", "log10_prefactor_per_second_at_250_C": 13.0, "notes_on_the_results": {"doubts": ["A path with a saddle 0.38 eV lower was passed over, for its poorer product or its other stages."]}}, "other_reactions": [{"equation": "N–H* + Ru(tmm)(CO)₃ → N–Ru(CO)₃(tmm·H)*", "doubts": ["Some of these results are doubtful; see the notes after them."], "r²SCAN+rVV10": {"reaction_energy_eV": -0.37}, "notes_on_the_results": {"doubts": ["At 250 °C its product mostly falls back.", "A path with a saddle 0.17 eV lower was passed over, for its poorer product or its other stages.", "Its reaction energy is that of a lower form of the product, to which no way was calculated."]}}]}}, "inhibitor_on_the_clean_surfaces": {"Ru(0001)": {"whole_molecule": {"held_by": "2 bonds between its S and the face's Ru", "shortest_distances_Å": {"its S to the face's Ru": 2.3}, "bader_charge_of_the_bound_molecule_e": -0.01, "binding_energy_eV": {"r²SCAN+rVV10": -2.08, "rev-vdW-DF2": -1.77, "optB88-vdW": -1.71, "spread": "0.37 eV (18%)"}, "vibrations": "calculated", "desorption": {"log10_prefactor_per_second_at_250_C": 18.3, "log10_rate_constant_per_second": {"r²SCAN+rVV10": [-5.8, -1.2, 1.9], "rev-vdW-DF2": [-2.1, 1.8, 4.5], "optB88-vdW": [-1.4, 2.4]}}}, "fastest_reaction_by_r²SCAN+rVV10_at_250_C": {"equation": "BuSH → SBu* + H*, by S–H scission", "sort": "scission of its S–H bond", "lengths_at_its_top_Å": {"S–H, parting": 1.4}, "bader_charge_of_the_gas's_atoms_at_its_end_e": -0.54, "reaction_energy_eV": {"r²SCAN+rVV10": -3.55, "rev-vdW-DF2": -3.14, "optB88-vdW": -3.02, "spread": "0.53 eV (15%)"}, "vibrations": "calculated", "log10_prefactor_per_second_at_250_C": 12.3}, "other_reactions": [{"equation": "BuSH → C₄H₉S* + H*, by C–H scission", "doubts": ["Some of these results are doubtful; see the notes after them."], "r²SCAN+rVV10": {"reaction_energy_eV": -2.51}, "notes_on_the_results": {"doubts": ["Its reaction energy is that of a lower form of the product, to which no way was calculated."]}}]}, "aminated cristobalite": {"cell": "1.63 nm², 120 atoms before the gas, 1×1 k-points and 540 eV", "whole_molecule": {"held_by": "1 hydrogen bond between its S and the face's H", "shortest_distances_Å": {"its S to the face's H": 2.66}, "bader_charge_of_the_bound_molecule_e": 0.01, "binding_energy_eV": {"r²SCAN+rVV10": -0.66, "rev-vdW-DF2": -0.59, "optB88-vdW": -0.8, "HSE06-D3(BJ)": -0.72, "ωB97M-V": -0.69, "spread": "0.21 eV (32%)"}, "vibrations": "calculated", "desorption": {"log10_prefactor_per_second_at_250_C": 17.1, "log10_rate_constant_per_second": {"r²SCAN+rVV10": [10.6, 11.8, 12.7], "rev-vdW-DF2": [11.3, 12.5, "at once"], "optB88-vdW": [8.8, 10.4, 11.5], "HSE06-D3(BJ)": [9.8, 11.2, 12.1], "ωB97M-V": [10.2, 11.5, 12.4], "spread": [2.5, 2.1, null]}}}, "fastest_reaction_by_r²SCAN+rVV10_at_250_C": {"equation": "NH₂* + BuSH → SBu* + NH₃", "sort": "condensation of its S–H with the face's N–H group", "lengths_at_its_top_Å": {"S–H, parting": 2.12, "H–N, forming": 1.05, "Si–S, forming": 3.01}, "vibrations": "calculated", "log10_prefactor_per_second_at_250_C": 10.8}, "other_reactions": [{"equation": "BuSH → SBu* + H*, by S–H scission, opening one of the face's Si–O bonds", "r²SCAN+rVV10": {"reaction_energy_eV": 1.14}, "notes_on_the_results": {"doubts": ["At 250 °C its product mostly falls back."]}}]}}, "inhibitor_layers": {"Ru(0001)": {"form": "a layer of C₄H₉S from BuSH, held by S–Ru bonds (BuSH → C₄H₉S* + ½ H₂)", "molecules_in_the_cell": 9, "molecules_per_nm2": 5.7, "height_Å": 7.7, "bonds_to_the_face": {"S–Ru": {"for_each_molecule": 2.8, "mean_Å": 2.37}}, "share_of_the_face_hidden_from_above": 0.99, "widest_opening_from_above_Å": 0.2, "widest_opening_with_one_missing_Å": 2.3, "energy_of_adding_the_first_eV": {"r²SCAN+rVV10": -2.93, "rev-vdW-DF2": -2.64, "optB88-vdW": -2.6, "spread": "0.33 eV (11%)"}, "loss_by_heat": {"equation": "C₄H₉S* → C₄H₉* + S*", "doubts": ["Some of these results are doubtful; see the notes after them."], "reaction_energy_eV": {"r²SCAN+rVV10": 0.16, "rev-vdW-DF2": 0.11, "optB88-vdW": 0.09, "spread": "0.07 eV (44%)"}, "vibrations": "calculated and estimated", "log10_rate_of_crossing_its_top_per_molecule_per_second": {"r²SCAN+rVV10": [4.7, 6.3, 7.4], "rev-vdW-DF2": [5.4, 6.8, 7.8], "optB88-vdW": [5.0, 6.5, 7.6], "spread": [0.7, 0.5, 0.4]}, "notes_on_the_results": {"doubts": ["By r²SCAN+rVV10 at 250 °C its product mostly falls back, so its rate of crossing is an upper limit on its decomposing by this path.", "In C₄H₉S* → C₄H₉* + S* nothing was followed to the gas. Its products were reached by no joined path, and may still lie far above their lowest places. So the molecule may decompose nearly as fast as it crosses that top.", "Its reaction energy is that of a lower form of the product, to which no way was calculated.", "The layer is crowded, in that its weakest molecule gains 1.0 eV less than a lone one in r²SCAN+rVV10. Any one molecule's loss can relieve that, so a fast loss may only thin the layer.", "Some states of C₄H₉S* → C₄H₈ + SH* were found at another of the layer's molecules than its first path, so the atoms that are listed for those may be a bystander's."]}}, "loss_by_H₂": {"equation": "C₄H₉S* + H₂ → BuSH + H*", "doubts": ["Some of these results are doubtful; see the notes after them."], "note": "In r²SCAN+rVV10 its top is crossed far faster than this, and the rate is set by the escape of what leaves.", "reaction_energy_with_the_by_product_adsorbed_eV": {"r²SCAN+rVV10": 0.46, "rev-vdW-DF2": 0.58, "optB88-vdW": 0.65, "spread": "0.19 eV (41%)"}, "reaction_energy_with_the_by_product_in_the_gas_eV": {"r²SCAN+rVV10": 1.57, "rev-vdW-DF2": 1.49, "optB88-vdW": 1.74, "spread": "0.25 eV (16%)"}, "vibrations": "calculated", "log10_rate_per_molecule_per_second": {"r²SCAN+rVV10": [-9.5, -5.2, -2.9], "rev-vdW-DF2": [-7.8, -4.5, -2.4], "optB88-vdW": [-10.8, -6.9, -4.3], "spread": [3.0, 2.4, 1.9]}, "notes_on_the_results": {"doubts": ["Another proposed path, which might be lower, came to nothing in DFT.", "A stretch of its way has no located saddle, and a higher one may lie there.", "Its saddle is very loose, or another motion's.", "This is of H₂'s binding. No bound state of the whole molecule was found.", "The layer is crowded, in that its weakest molecule gains 1.0 eV less than a lone one in r²SCAN+rVV10. Any one molecule's loss can relieve that, so a fast loss may only thin the layer."]}}}, "aminated cristobalite": {"form": "a layer of C₄H₉S from BuSH, held by S–Si bonds, in place of some of the face's NH₂ (BuSH + NH₂* → C₄H₉S* + NH₃)", "molecules_in_the_cell": 8, "height_Å": 5.2, "bonds_to_the_face": {"S–Si": {"for_each_molecule": 1.0, "mean_Å": 2.11}}, "share_of_the_face_hidden_from_above": 1.0, "widest_opening_from_above_Å": 0.5, "widest_opening_with_one_missing_Å": 2.6, "energy_of_adding_the_first_eV": {"r²SCAN+rVV10": -0.2, "rev-vdW-DF2": -0.19, "optB88-vdW": -0.32, "HSE06-D3(BJ)": -0.3, "ωB97M-V": -0.21, "spread": "0.13 eV (65%)"}, "notes_on_the_results": {"doubts": ["By r²SCAN+rVV10 this form wouldn't be taken up in 100 s at 100 Pa and then stay for a second, between 100 and 300 °C, so the layer may not form."]}}}, "precursor_on_a_full_layer": {"Ru(0001)": {"note": "These take the layer as given, though r²SCAN+rVV10 doesn't show it to stay at 150 or 250 or 350 °C.", "whole_molecule": {"held_by": "no bond or hydrogen bond, going by distances", "shortest_distances_Å": {"its C to an inhibitor's H": 2.79}, "height_of_its_Ru_above_the_undisturbed_layer's_highest_heavy_atom_Å": 3.1, "bader_charge_of_the_bound_molecule_e": -0.01, "binding_energy_eV": {"r²SCAN+rVV10": -0.4, "rev-vdW-DF2": -0.31, "optB88-vdW": -0.5, "spread": "0.19 eV (48%)"}, "vibrations": "estimated", "desorption": {"log10_rate_constant_per_second": {"r²SCAN+rVV10": ["at once", "at once", "at once"], "rev-vdW-DF2": ["at once", "at once", "at once"], "optB88-vdW": [12.9, "at once", "at once"]}}}}, "aminated cristobalite": "It wasn't calculated, since this layer isn't shown to stay at any of these temperatures, by any of the methods."}, "precursor_on_a_layer_with_one_molecule_missing": {"Ru(0001)": {"note": "These take the layer as given, though r²SCAN+rVV10 doesn't show it to stay at 150 or 250 or 350 °C.", "not_searched": ["The products of scission of its Ru–CO bond didn't keep their bonds as DFT relaxed them."], "whole_molecule": {"held_by": "no bond or hydrogen bond, going by distances", "shortest_distances_Å": {"its H to an inhibitor's H": 2.17}, "height_of_its_Ru_above_the_undisturbed_layer's_highest_heavy_atom_Å": 2.1, "bader_charge_of_the_bound_molecule_e": -0.01, "binding_energy_eV": {"r²SCAN+rVV10": -0.52, "rev-vdW-DF2": -0.46, "optB88-vdW": -0.69, "spread": "0.23 eV (44%)"}, "vibrations": "estimated", "desorption": {"log10_rate_constant_per_second": {"r²SCAN+rVV10": [12.7, "at once", "at once"], "rev-vdW-DF2": ["at once", "at once", "at once"], "optB88-vdW": [10.6, 12.0, 12.8]}}}, "fastest_reaction_by_r²SCAN+rVV10_at_250_C": {"equation": "Ru(tmm)(CO)₃ → C₇H₅O₃Ru* + H*, by C–H scission", "doubts": ["Some of these results are doubtful; see the notes after them."], "sort": "scission of one of its C–H bonds", "lengths_at_its_top_Å": {"C–H, parting": 1.51}, "reaction_energy_eV": {"r²SCAN+rVV10": -0.26, "rev-vdW-DF2": 0.15, "optB88-vdW": -0.02, "spread": "0.41 eV (158%)"}, "vibrations": "estimated", "log10_prefactor_per_second_at_250_C": 11.2, "notes_on_the_results": {"doubts": ["By r²SCAN+rVV10 at 250 °C its H could return within a second, so its rate holds only if that H is carried off.", "Its saddle wasn't followed down to the reactants and the products."]}}, "other_reactions": [{"doubts": ["Some of these results are doubtful; see the notes after them."], "r²SCAN+rVV10": {"reaction_energy_with_the_by_product_in_the_gas_eV": 0.19}, "notes_on_the_results": {"doubts": ["Its top is a constrained structure, and no saddle.", "Its top is a structure with its bonds held at the far end of the learned potential's path, which was still rising there.", "The path was still rising at its top, so the true one may be higher, unless that rise was only the springs' strain.", "In the learned potential its products didn't keep the equation's bonds while they lay together on the surface, so only their energy apart is given.", "Other bonds changed too, or an inhibitor was pushed up, and the energies include that."]}}]}, "aminated cristobalite": "It wasn't calculated, since this layer isn't shown to stay at any of these temperatures, by any of the methods."}, "comparison": {"about": "These are calculated steps on ideal slabs, and no forecast of whether or where a film grows, even where the methods agree. A rule that we built on such steps called 22 of 50 published cases of selective deposition rightly (44%), where always saying “no selectivity” gets 25. What follows comes from the same states as the rates above. The precursor's uptake is how often an empty site gains it for at least a second. Where the bound molecule stays that long, every collision is assumed to count, less any that a calculated saddle before that state turns back. Otherwise it's the collisions times the chance of its likeliest reaction that leaves its central atom there. It has a range where a product can fall back or carry that atom off, or where the whole molecule, if it ignored its neighbours, would fill most sites but leaves within a second, as the further step that uses that state up takes a second or no time. Where r²SCAN+rVV10 has a by-product leave within that second, its calculated exit is the further step, and gives no range. By our own criterion the inhibitor stays where a lone molecule takes the layer's form within 100 s at 100 Pa, and then can't return to the gas within a second. A form that loses an H to a metal, or an acidic one to a bare metallic nitride's N or a metal's adsorbed O (whose hop to the metal is assumed), stays instead unless it's over 0.2 eV uphill in free energy, with that H adsorbed or gone as H₂ at 0.1 Pa, and always where we lack the H's energy. The layer is then taken to be complete, unless heat removes one of its molecules, or takes one over the top of a scission on a metal (other than a β hydrogen's), within a second, which may only thin it, and the precursor then has no rate. Nor has it where a form that wouldn't last crosses such a top, or loses one of two fragments other than H, sooner than it returns to the gas. Otherwise, where no form stays the surface is taken to be clean, though a few molecules may still break there, and where only another form does, whose layer wasn't calculated, the precursor has no rate. A layer is full by our own cut-off on what a further molecule gains, and a missing molecule's site is as it was before the inhibitor came. Further bonds, cross-links and reactions of a molecule's leftover ligands are left out, and only a few sorts of loss were searched. A form that has given off a by-product is assumed not to return, though on a hydroxylated oxide it might, by taking a neighbouring OH's proton.", "the_inhibitor's_fate": {"Ru(0001)": {"r²SCAN+rVV10": ["thins or decomposes", "thins or decomposes", "thins or decomposes"], "rev-vdW-DF2": ["thins or decomposes", "thins or decomposes", "thins or decomposes"], "optB88-vdW": ["thins or decomposes", "thins or decomposes", "thins or decomposes"]}, "aminated cristobalite": {"r²SCAN+rVV10": ["reacts too slowly to stay", "reacts too slowly to stay", "reacts too slowly to stay"], "rev-vdW-DF2": ["reacts too slowly to stay", "reacts too slowly to stay", "reacts too slowly to stay"], "optB88-vdW": ["reacts too slowly to stay", "reacts too slowly to stay", "reacts too slowly to stay"], "HSE06-D3(BJ)": ["reacts too slowly to stay", "reacts too slowly to stay", "reacts too slowly to stay"], "ωB97M-V": ["reacts too slowly to stay", "reacts too slowly to stay", "reacts too slowly to stay"]}}, "log10_of_the_precursor's_uptake_on_Ru(0001)_over_that_on_aminated cristobalite": {"without the inhibitor": {"r²SCAN+rVV10": ["12.0 to 14.8", "10.6 to 14.7", "9.6 to 12.9"], "rev-vdW-DF2": ["13.2 to 16.4", "11.6 to 15.4", "10.5 to 13.5"], "optB88-vdW": ["9.7 to 13.2", "8.8 to 12.4", "8.1 to 11.1"], "spread": [3.5, 3.0, 2.4]}}, "at_250_C": {"the inhibitor": "By r²SCAN+rVV10, on Ru(0001) the inhibitor thins or decomposes, and on aminated cristobalite it reacts too slowly to stay. On Ru(0001) heat breaks up a better-held molecule of the layer in very roughly 10^-6 s (C₄H₉S* → C₄H₉* + S*, +0.2 eV), though its fragments may rejoin. What that leaves can differ from the calculated gap.", "without the inhibitor": "By r²SCAN+rVV10, on Ru(0001) the precursor binds by 4.2 eV and stays, and is assumed to be taken up at every collision, which is an upper limit, as any barrier on its way in is left out. On Ru(0001) its bound state already has a bond far longer than in the gas, and so is partly reacted. On aminated cristobalite the precursor is taken up by reacting (Ru(tmm)(CO)₃ → Ru(tmm)(CO)₂* + CO), at under 10^-10 s⁻¹, or at about 10^-6 s⁻¹ if the product of another path (N–H* + Ru(tmm)(CO)₃ → N–Ru(CO)₃(tmm·H)*), which can fall back, is used up at once. On aminated cristobalite that reaction may have an easier way than the one that is given, so the rate may be too low. Its calculated uptake is at least tenfold faster on Ru(0001) by all 3 methods."}}, "run_times": {"about": "Measured hours of all the calculations that this pair draws on, most of which other records share. A card is a GPU.", "programs": ["dft", "dft", "PET-MAD-S 1.6.0", "dft-python", "simple-dftd3 1.7"], "r²SCAN+rVV10": {"core_hours": 2295.43}, "rev-vdW-DF2": {"core_hours": 312.87}, "optB88-vdW": {"core_hours": 317.87}, "HSE06-D3(BJ)": {"core_hours": 56.35}, "ωB97M-V": {"core_hours": 184.37, "card_hours": 0.01}, "searches, and other runs": {"core_hours": 1023.56, "card_hours": 0.33}}}